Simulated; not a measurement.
{"formula": "NaBiSeS", "space_group": "R3m", "property": "refractive index and optical absorption", "method": {"name": "r²SCAN+rVV10 by independent particles, moved to HSE06's gap, without excitons, local fields, phonons or spin–orbit coupling", "program": "dft", "known_error": "In our tests on 54 crystals with direct gaps over 1.2 eV, it missed the refractive index measured below the gap by 3% on average, while Abbe numbers were about a quarter too high, and absorption near the edge was often only half the measured."}, "notes": ["If p, d or f levels of Bi form a band edge, spin–orbit coupling mixes them, which can brighten a weak or forbidden transition, though not one that parity forbids, and can shrink the spread between polarisations.", "The onsets share the error of HSE06's gap. In our tests on 56 compounds of Tl, Pb or Bi, HSE06 without spin–orbit coupling missed the measured gap by 0.5 eV on average, and was usually too wide.", "Coordinates of k are in the reciprocal axes of the conventional cell.", "The remaining notes are on the crystal's structure and ground state.", "Without spin–orbit coupling, the gap in r²SCAN+rVV10 of a compound of Pb, Bi or Po can be far wider than the real one, as it is in PbTe and Bi₂Te₃.", "With spin–orbit coupling a gap in r²SCAN+rVV10 is usually too narrow, so it needn't be nearer the real one than the gap without."], "caution": "Some of these results are doubtful; see the notes after them.", "values": {"refractive_index_at_long_wavelengths": 3.03, "electronic_permittivity": 9.16, "refractive_index_at_589_nm": 3.51, "refractive_index_at_589_nm_by_polarisation": {"across c": 3.63, "along c": 3.26}, "birefringence_at_long_wavelengths": 0.242, "birefringence_at_589_nm": 0.367, "abbe_number": null, "onset_of_direct_absorption_at_1_per_μm_eV": 2.36, "onset_above_band_gap_eV": 0.43, "onset_of_direct_absorption_at_10_per_μm_eV": 2.64, "direct_absorption_at_589_nm_per_μm": 0.27, "efficiency_of_an_ideal_solar_cell_0.5_μm_thick_by_direct_absorption_percent": 14.2}, "structure": {"cell": {"a": 4.1, "c": 20.529}, "sites": [["Na", "3a", 0, 0, 0], ["Bi", "3a", 0, 0, 0.4922], ["Se", "3a", 0, 0, 0.2425], ["S", "3a", 0, 0, 0.7479]], "relaxed_in": "r²SCAN+rVV10", "starting_structure": "a calculated one from the Open Quantum Materials Database"}, "ground_state": {"method": "r²SCAN+rVV10", "program": "dft", "energy_above_hull_meV_per_atom": 3, "magnetic_order": "none"}, "notes_on_the_results": {"notes": ["Every transition is moved up by 0.29 eV, which makes the least direct gap 2.06 eV, as in HSE06. The band gap in HSE06 is 1.93 eV, and without phonons nothing is absorbed between the two.", "The transition across r²SCAN+rVV10's least direct gap, at the zone-boundary point k = (0, 0, 1.5), is weak: its Kane energy 2|p|²/m is 0.63 eV, as a mean over polarisations (0.00 across c and 1.9 along c). The first transition at that point whose mean Kane energy is 1 eV or more lies 0.51 eV higher.", "Direct absorption that is under 1 per μm, but can still matter in a thick piece, begins at the least direct gap of 2.06 eV.", "Some polarisation reaches 1 per μm at 2.12 eV, and at 2.51 eV all of them do, a spread of 0.39 eV. By axis, it is first reached at 2.51 eV across c and 2.12 eV along c.", "Up to 9 eV, the mean ε₂, smoothed by 0.1 eV, has a peak of 23 at 4.0 eV.", "Light of 589 nm lies above the direct gap, so the index there is the real part of a complex one, which we haven't tested and which can change fast with the wavelength. The mean index rises by 0.6544 from 656 to 486 nm, for an Abbe number of 3.8, which doesn't count, since the crystal absorbs at or near those wavelengths.", "Sunlight (AM1.5G) offers 16.1 mA/cm² above the band gap of 1.93 eV, of which a film 500 nm thick on a mirror, with no reflection at its front, absorbs 9.5 by direct transitions. With only the radiative loss of a perfect absorber with that gap, a film's efficiency would be 14.2%.", "Spin–orbit coupling, which is left out, narrows the least direct gap by 0.66 eV, and may move the onsets by as much. The absorption at 589 nm could then be much stronger. A solar cell's efficiency could be far from this one."]}, "run_times": {"this_property": ["HSE06 single point with band energies (4 atoms, 108 k-points, bands at 3 k-points): 25 s on 16 vCPUs (Intel Xeon).", "r²SCAN+rVV10 single point with independent-particle optics (4 atoms, 196 k-points, 42 bands, k·p interpolation between the k-points): 33 s on 4 vCPUs (Intel Xeon).", "r²SCAN+rVV10 single point with independent-particle optics (4 atoms, 196 k-points, 1 k-point for the optics, 8 empty bands): 23 s on 4 vCPUs (Intel Xeon).", "Together these used 10 vCPU-minutes."]}}